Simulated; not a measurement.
{"formula": "ScNbO4", "space_group": "P2/c", "property": "dielectric response", "method": {"name": "r²SCAN perturbation theory, at 0 K", "program": "dft", "known_error": "In our tests against measurements, in r²SCAN, electronic permittivities under 5, in transition metals' compounds, were typically 10% off (4 crystals), and static ones from 20 to 40 were 16% off (20, mostly measured at room temperature)."}, "notes": ["The indices and the reflectance, at normal incidence, hold well below the gap and above the vibrations, and the polarisability is by Clausius and Mossotti's relation. A single permittivity is a mean over directions, and the single index and the reflectance follow from the mean electronic permittivity. The principal indices are listed lowest first, and the birefringence is their spread.", "Tensors have x along a and y in the plane of a and b, and a Born tensor is that of the atom at its site's listed position, with a row for each direction of the field. An element's sites are numbered in the structure's order.", "The listed frequencies are harmonic, at Γ and transverse, with each degenerate set given once. Stability away from Γ wasn't calculated.", "The remaining notes are on the crystal's structure and ground state.", "In a wide-gap oxide of Ti, V, Nb, Ta, Mo or W, the gap in r²SCAN is typically 0 to 15% below the measured edge of absorption, by our tests."], "structure": {"cell": {"a": 4.822, "b": 5.688, "c": 5.092, "beta": 91.07}, "sites": [["Sc", "2e", 0, 0.1824, 0.25], ["Nb", "2f", 0.5, 0.6839, 0.25], ["O", "4g", 0.2361, 0.1144, 0.5927], ["O", "4g", 0.2815, 0.3938, 0.0622]], "relaxed_in": "r²SCAN", "starting_structure": "a calculated one from the Materials Project"}, "values": {"static_permittivity": 25.1, "electronic_permittivity": 4.98, "ionic_permittivity": 20.1, "refractive_index": 2.23, "principal_refractive_indices": [2.161, 2.246, 2.288], "birefringence": 0.127, "reflectance_below_the_gap": 0.145, "electronic_polarisability_Å3_per_formula_unit": 9.51, "static_permittivity_tensor": [[26.4, 0, 3.6], [0, 19.0, 0], [3.6, 0, 30.0]], "electronic_permittivity_tensor": [[5.07, 0, 0.06], [0, 4.67, 0], [0.06, 0, 5.21]], "born_charges_e": [{"site": "Sc", "mean": 4.55, "tensor": [[5.15, 0, -0.09], [0, 4.07, 0], [-0.04, 0, 4.42]]}, {"site": "Nb", "mean": 6.23, "tensor": [[5.84, 0, 0.3], [0, 5.82, 0], [0.26, 0, 7.04]]}, {"site": "O1", "mean": -2.69, "tensor": [[-2.97, -1.34, -1.11], [-1.35, -2.62, -0.43], [-1.12, -0.3, -2.48]]}, {"site": "O2", "mean": -2.7, "tensor": [[-2.52, -0.69, 1.01], [-0.63, -2.33, -0.44], [1.01, -0.54, -3.25]]}], "infrared_active_frequencies_cm-1": [164, 229, 241, 243, 281, 303, 330, 360, 409, 443, 488, 532, 595, 600, 761], "permittivity_that_each_adds": [3.26, 2.23, 0.88, 1.6, 3.28, 2.19, 0.07, 1.98, 1.2, 1.15, 0.95, 0.25, 0.12, 0.93, 0.06], "other_optical_frequencies_cm-1": [140, 149, 182, 203, 243, 278, 293, 300, 361, 379, 400, 415, 469, 505, 612, 617, 655, 821], "highest_polar_longitudinal_frequency_cm-1": 850}, "ground_state": {"method": "r²SCAN", "program": "dft", "energy_above_hull_meV_per_atom": 0, "magnetic_order": "none"}, "notes_on_the_results": {"notes": ["Of the 20.1 that the ions add to the mean permittivity, 3.28 comes from the vibration at 281 cm⁻¹ (kinetic energy 47% O and 46% Sc), 3.26 from that at 164 cm⁻¹ (79% O and 21% Sc) and 2.23 from that at 229 cm⁻¹ (82% O and 13% Nb). The polar vibrations' mean frequency, weighted by what each adds and taken over inverse squares, is 256 cm⁻¹.", "The lowest optical vibration's kinetic energy is 70% Nb, 19% Sc and 11% O, and the highest one's 96% O.", "The structure's symmetry forbids piezoelectricity."]}, "run_times": {"this_property": ["r²SCAN DFPT Γ-point phonons, permittivity and Born charges with their ground state (12 atoms, 72 k-points, 288-point k-mesh for the field's response in a reduced basis): 3.7 min on 16 vCPUs (Intel Xeon)."]}}